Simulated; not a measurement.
{"formula": "AgAlTe2", "space_group": "I-42d", "property": "relaxed structure and ground state", "method": {"name": "r²SCANh", "program": "dft", "in_general": "The crystal is relaxed with density functional theory in a plane-wave PAW code, using r²SCANh, a hybrid of r²SCAN with a tenth of exact exchange, with spin. DFT starts from a learned potential's guess (PET-MAD or PET-OMat) where that lies near the starting structure, and from the starting structure too where the guess goes far. A few collinear magnetic orders are tried wherever a moment survives, and the relaxation keeps the starting symmetry unless such an order lowers it. All this is at 0 K, for perfectly ordered crystals, without zero-point energy, spin–orbit coupling, a Hubbard U or long-range dispersion forces. Here r²SCAN relaxes each crystal first and searches its magnetic orders. r²SCANh then relaxes it again on a coarser k-mesh, and its energy is corrected to the usual mesh by the change that r²SCAN shows between the two. That leaves an error of about 2 meV per atom in an insulator, and up to 20 in a metal. Where both functionals give a crystal no moments and a gap of over 0.15 eV, and r²SCAN shows that the coarser mesh displaces its structure, that is corrected in the same way.", "caveats": ["Spin–orbit coupling, which is left out, may narrow this gap. In our tests on 257 tellurides, pooled over methods from PBE and r²SCAN to hybrids and G₀W₀, it took 0.2 eV off the gap in the median, and up to 0.6."]}, "structure": {"cell": {"a": 6.381, "c": 12.038}, "sites": [["Ag", "4a", 0, 0, 0], ["Al", "4b", 0, 0, 0.5], ["Te", "8d", 0.2734, 0.25, 0.125]], "relaxed_in": "r²SCANh", "starting_structure": "a measured one from the Crystallography Open Database", "before_relaxation": {"space_group": "I-42d", "cell": {"a": 6.296, "c": 11.83}, "sites": [["Ag", "4a", 0, 0, 0], ["Al", "4b", 0, 0, 0.5], ["Te", "8d", 0.26, 0.25, 0.125]]}}, "values": {"volume_Å3_per_atom": 30.63, "density_g_per_cm3": 5.29, "formation_energy_eV_per_atom": -0.489, "band_gap_eV": 2.25, "least_direct_gap_eV": 2.25, "magnetic_order": "none"}, "measured": ["Measured at an unlisted temperature: a = 6.296 Å and c = 11.830 Å (Hahn et al., Zeitschrift für anorganische und allgemeine Chemie, 1953; COD 1509169). The relaxed volume is 4.5% larger. In the measured cell, the relaxed fractional coordinates put every atom within 0.09 Å of its measured place."], "notes_on_the_results": {"notes": ["Relaxed AgAlTe₂: space group I-42d, 8 atoms in the primitive cell, 30.63 Å³ per atom, 5.29 g/cm³", "Neighbours: Ag has 4 Te at 2.80 Å [AgTe₄ tetrahedron, angles 107 to 115°]. Al has 4 Te at 2.63 Å [AlTe₄ tetrahedron]. Te has 2 Al at 2.63 Å and 2 Ag at 2.80 Å.", "Formation energy: −0.489 eV per atom, from fcc Ag (space group Fm-3m), fcc Al (space group Fm-3m) and trigonal Te (space group P3_121).", "Magnetism: no moments.", "r²SCAN had relaxed the crystal to 30.72 Å³ per atom.", "Band gap (r²SCANh): 2.25 eV, direct, at Γ. Spin–orbit coupling, which is left out, may narrow this gap. In our tests on 257 tellurides, pooled over methods from PBE and r²SCAN to hybrids and G₀W₀, it took 0.2 eV off the gap in the median, and up to 0.6. On this structure r²SCAN's gap is 1.73 eV, and direct."]}, "run_times": {"this_calculation": ["r²SCAN single point, 4 runs (8 atoms): from 4 s (3×3×3 k-mesh) to 21 s (147 k-points) on 4 vCPUs, summing to 39 s.", "r²SCAN relaxation (8 atoms, 36 k-points, 3 steps): 10 s on 4 vCPUs (Intel Xeon 6975P-C).", "r²SCANh relaxation (8 atoms, 3×3×3 k-mesh, 4 steps): 23 s on 16 vCPUs (AMD EPYC).", "r²SCAN single point with band energies, 2 runs (8 atoms, 36 k-points): 5 s (bands at 3 k-points) and 12 s (bands at 49 k-points) on 4 vCPUs (AMD EPYC).", "r²SCANh single point with band energies (8 atoms, 75 k-points, bands at 3 k-points): 46 s on 16 vCPUs (Intel Xeon).", "Together these used 23 vCPU-minutes."]}}